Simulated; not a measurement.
{"formula": "Mo3Sb7", "space_group": "Im-3m", "property": "the elastic constants, and the bulk, shear and Young's moduli, in a hybrid", "method": {"name": "small strains in a hybrid, starting from the crystal as relaxed in B3LYP", "program": "dft", "run_in": "B3LYP", "as_run": ["The DFT code strained the relaxed crystal in B3LYP. Its stresses are corrected for a coarse k-mesh by runs of r²SCAN. r²SCAN has next to no gap there, so a second coarse mesh checks that correction. With unscreened exchange a metal's shear constants may be further off."], "in_general": "The crystal is strained slightly along each independent direction, in the hybrid that relaxed it and its own magnetic order. Each cell's atoms are relaxed on a coarse k-mesh, and r²SCAN's change of stress on a fine one corrects for that, except in a magnetic or correlated insulator, or where a strain nearly closes r²SCAN's gap. The moduli are Hill's means at 0 K. The DFT code relaxes the crystal and each strained cell's atoms, and gives the stresses. Our own scripts combine them and fit the constants.", "caveats": ["Those differ slightly, which adds to the error of any difference between the runs, and can by itself fail a check."]}, "caution": "Some of these results are doubtful; see the notes after them.", "structure": {"cell": {"a": 9.73}, "sites": [["Mo", "12e", 0.3413, 0, 0], ["Sb", "12d", 0.25, 0, 0.5], ["Sb", "16f", 0.1595, 0.1595, 0.1595]], "relaxed_in": "B3LYP", "starting_structure": "a calculated one from the Alexandria database"}, "values": {"bulk_modulus_in_GPa": 113, "shear_modulus_in_GPa": 39, "Young's_modulus_in_GPa": 105}, "notes_on_the_results": {"notes": ["The DFT code strained the relaxed crystal in B3LYP. Its stresses are corrected for a coarse k-mesh by runs of r²SCAN. r²SCAN has next to no gap there, so a second coarse mesh checks that correction. With unscreened exchange a metal's shear constants may be further off.", "Elastic constants in GPa (atoms relaxed under strains of about 2%): C₁₁ = 136, C₁₂ = 101, C₄₄ = 67.0.", "A polycrystal, by Hill's mean: bulk modulus 113 GPa, shear modulus 39.0 GPa, Young's modulus 105 GPa, Poisson's ratio 0.34. The crystal is so anisotropic that the mean is only a rough guide, since Reuss's and Voigt's bounds put the shear modulus between 31.0 and 47.1 GPa.", "A strain moves atoms by up to 0.21 Å, so a constant may depend on the strain's size.", "With 27 k-points on the coarse mesh in place of 8, the bulk and shear moduli are 111 and 42.6 GPa, and single strains' stiffnesses move by up to 28%.", "Held at B3LYP's lattice and not its own, and with its atoms relaxed, r²SCAN gives a bulk modulus of 98.0 GPa and a shear modulus of 52.3 GPa."], "on_the_method": {"caveats": ["With 27 k-points on the coarse mesh in place of 8, the bulk and shear moduli are 111 and 42.6 GPa, and single strains' stiffnesses move by up to 28%."]}}, "run_times": {"this_calculation": ["r²SCAN relaxation in a fixed cell for the elastic constants, 3 runs (20 atoms, 7×7×7 k-mesh): from 30 s (4 steps) to 2.4 min (8 steps) on 16 vCPUs (AMD EPYC), summing to 5.0 min.", "B3LYP relaxation in a fixed cell for the elastic constants, 2 runs (20 atoms, 2×2×2 k-mesh): 7.3 min (13 steps) and 18 min (10 steps) on 16 vCPUs.", "r²SCAN single point for the elastic constants, 4 runs (20 atoms): from 6 s (2×2×2 k-mesh) to 9 s (3×3×3 k-mesh) on 4 vCPUs (AMD EPYC), summing to 30 s.", "r²SCAN single point for the elastic constants, 2 runs (20 atoms, 7×7×7 k-mesh): 19 to 20 s each on 16 vCPUs (AMD EPYC).", "B3LYP single point for the elastic constants (20 atoms, 3×3×3 k-mesh): 2.1 min on 16 vCPUs (AMD EPYC).", "B3LYP single point for the elastic constants (20 atoms, 3×3×3 k-mesh): 1.8 min on 16 vCPUs (Intel Xeon).", "Together these used 9.2 vCPU-hours."]}}